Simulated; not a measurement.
{"formula": "LaAu2Si2", "space_group": "I4/mmm", "property": "orbital make-up of the electronic states", "method": {"name": "r²SCAN, with Löwdin's projections of the states", "program": "our DFT code", "known_error": "In our tests on 61 crystals, our DFT code and VASP agreed within 0.05 eV on a centre and 1 point on a share nine times in ten, but another choice of orbitals often changes a share by 10 to 60% of itself, and typically moves a centre by 0.1 eV, or by 0.3 for an early metal's d and 0.7 for a metal's p."}, "notes": ["Our DFT code projects the states on free atoms' orbitals, made orthogonal by Löwdin's method, and our own script averages over energy, so counts and shares are approximate.", "A shell's centre is the mean energy of the middle 80% of its filled states, over all its element's atoms, and its marks are the means around their 10% and 90% points. Its count includes its share of the bonds, so a formally empty shell has one too.", "Energies are from the Fermi level, and states are counted down to −12 eV, or −17 for La 5d and Si 3p. A shell may have gaps between its marks, so its centre is a mean and needn't be a level. Weight in a distant band can pull a mark far out, and the centre too.", "Densities of states are of both spins, and are converged to about 5%, except beside narrow peaks and in dips. Those at the Fermi level are averaged over about 0.1 eV, so beside a steep edge they take in its tail.", "The rest of the states lies in shells that aren't named, such as most elements' outer s, or in no orbital, as between the atoms. Most metals' empty p shells aren't projected on, so their neighbours' counts and shares take in part of that weight.", "The d shell of La is wide enough to take in part of the neighbours' states, so its weight in the filled states and at the Fermi level can be too high.", "The f shell of La is empty in the free atom, so its count is mixed in from other states, and its weight in the filled states and at the Fermi level depends much on the projection.", "These states are calculated without spin–orbit coupling, which would split Au 5d."], "structure": {"cell": {"a": 4.374, "c": 10.24}, "sites": [["La", "2a", 0, 0, 0], ["Au", "4d", 0, 0.5, 0.25], ["Si", "4e", 0, 0, 0.3844]], "relaxed_in": "r²SCAN", "starting_structure": "a measured one from the Crystallography Open Database"}, "values": {"filled_shells": {"La 5d": {"electrons_per_atom": 2.3, "centre_eV": -2.98, "lower_mark_eV": -8.3, "upper_mark_eV": -0.5}, "La 4f": {"electrons_per_atom": 0.2, "centre_eV": -2.15, "lower_mark_eV": -6.3, "upper_mark_eV": -0.2}, "Au 5d": {"electrons_per_atom": 9.6, "centre_eV": -5.52, "lower_mark_eV": -7.0, "upper_mark_eV": -3.5}, "Si 3p": {"electrons_per_atom": 3.0, "centre_eV": -3.86, "lower_mark_eV": -7.4, "upper_mark_eV": -1.0}}, "states_at_the_fermi_level_per_eV_per_atom": 0.26, "mean_states_per_eV_per_atom_in_ranges_from_the_fermi_level": {"−1.5 to 0 eV": 0.38, "−0.3 to 0 eV": 0.28, "0 to 0.3 eV": 0.24, "0 to 1.5 eV": 0.35}, "shares_at_the_fermi_level_percent": {"Si 3p": 37, "La 5d": 27, "Au 5d": 12, "La 4f": 7, "the rest": 16}, "states_at_the_fermi_level_per_eV_per_atom_of_its_element": {"La 5d": 0.35, "La 4f": 0.098, "Au 5d": 0.082, "Si 3p": 0.25}}, "ground_state": {"method": "r²SCAN", "program": "our DFT code", "energy_above_hull_meV_per_atom": 0, "magnetic_order": "none"}, "notes_on_the_results": {"notes": ["Within 1.5 eV of the Fermi level the density of states, per eV and atom and averaged over about 0.1 eV, is highest (0.77) at the upper end of that range. Within 1.5 eV of the Fermi level it is lowest (0.21) at +0.50 eV."]}, "run_times": {"this_property": ["Our DFT code, r²SCAN single point with density of states (5 atoms, 9×9×9 k-mesh, 16×16×16 k-mesh for the density of states): 16 s on 4 vCPUs (AMD EPYC)."]}}